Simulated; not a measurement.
{"formula": "LaNbSi3", "space_group": "P6_3/mmc", "property": "plasma frequency and Fermi velocity", "method": {"name": "r²SCAN", "program": "The DFT code and BoltzTraP2 26.3.1", "known_error": "In our tests on 28 metals, its plasma frequencies missed the measured ones by 13% in the median and were mostly too high, most of all in the magnets Fe and FeSn, at 1.7 and 2.6 times the measured."}, "notes": ["BoltzTraP2 interpolated the bands from 3703 irreducible k-points. The sums over the Fermi surface are at 300 K, without spin–orbit coupling. The plasma frequency is Drude's, unscreened. All electrons are taken to have one mean free path λ, which isn't calculated. Correlations that make electrons heavier are left out."], "values": {"plasma_frequency_eV": 3.08, "rms_fermi_velocity_1e5_m_per_s": 3.51, "resistivity_times_mean_free_path_1e-16_ohm_m2": 21.3, "lowest_plasma_frequency_eV": 2.87, "highest_plasma_frequency_eV": 3.46, "resistivity_times_mean_free_path_along_best_axis_1e-16_ohm_m2": 17.9, "resistivity_times_mean_free_path_along_worst_axis_1e-16_ohm_m2": 23.5}, "structure": {"cell": {"a": 6.22, "c": 5.836}, "sites": [["La", "2c", "1/3", "2/3", 0.25], ["Nb", "2a", 0, 0, 0], ["Si", "6h", 0.7958, 0.5916, 0.25]], "relaxed_in": "r²SCAN", "starting_structure": "a calculated one from the Alexandria database"}, "ground_state": {"method": "r²SCAN", "program": "dft", "energy_above_hull_meV_per_atom": 7, "magnetic_order": "none"}, "notes_on_the_results": {"notes": ["The plasma frequency is 2.87 eV in the ab plane and 3.46 along c, with a root mean square of 3.08. On their own k-mesh, these sums have 0.58 states per eV and atom at the Fermi level.", "The resistivity times λ is 23.5 × 10⁻¹⁶ Ω m² in the ab plane and 17.9 along c, with a harmonic mean of 21.3."]}, "run_times": {"this_property": ["r²SCAN single point with band energies (10 atoms, 7×7×7 k-mesh, bands at 50 k-points): 13 s on 4 vCPUs (AMD EPYC).", "r²SCAN single point with band energies, 11 runs (10 atoms, 7×7×7 k-mesh): from 7 s (bands at 96 k-points) to 35 s (bands at 1,851 k-points) on 16 vCPUs (AMD EPYC), summing to 3.7 min.", "BoltzTraP2, band interpolation and Boltzmann transport, 5 runs (10 atoms, 4 bands): from 4 s (50 irreducible k-points) to 14 s (1,360 irreducible k-points) on 4 vCPUs (AMD EPYC), summing to 34 s.", "BoltzTraP2, band interpolation and Boltzmann transport (10 atoms, 4 bands, 3,703 irreducible k-points): 93 s on 32 vCPUs (Intel Xeon).", "Together these used 1.9 vCPU-hours."]}}